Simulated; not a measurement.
{"formula": "MgZnSeS", "space_group": "P3m1", "property": "spontaneous polarisation and its reversal", "method": {"name": "r²SCAN, by the Berry phase along a path from a relaxed non-polar structure, at 0 K", "program": "The DFT code, with our own scripts for that structure, the path, the branch and the barrier", "known_error": "In our tests on 22 ferroelectric phases, the polarisation at 0 K was typically 28% from the one measured at finite temperature and usually too high, by half or more in all five with barriers under 5 meV per atom. At worst it was 6.6 times the measured one in SrBi₂Ta₂O₉ and 3.5 times in Sn₂P₂S₆, or 1.9 and 2.3 times other published values, which we took up only after seeing those misses. No measurement tests the barrier or the field."}, "notes": ["The polarisation is the change from the reference, a non-polar structure halfway to the reversed crystal, on the one branch that the Berry phase follows over 6 points of a path from there to the crystal, which are interpolated and not relaxed. It is the charge that this route carries, and one that moves other atoms, or turns whole molecules, can give another size or the opposite sign.", "The reference was relaxed with its symmetry held, and is given with its own axes, origin and order of sites.", "The shifts of the crystal's sites run from the reference to the crystal, and are measured from the mean of the S atoms.", "The reference is the top of the path. Another route could be easier.", "The ideal field comes from the path's steepest slope of the energy against the polarisation, with the whole crystal turning over at once. Real crystals switch at far lower fields, by moving the walls between domains, if they don't break down first.", "The search went on to far references, which take a large shear, or a shift of over 1.2 Å for some atom or 0.56 Å as a root mean square.", "References were sought only in the crystal's primitive cell. An antipolar order that needs a larger cell wasn't tried, and could lie far lower, even below the crystal.", "The remaining notes are on the crystal's structure and ground state.", "The gap in r²SCAN is typically 20 to 30% too narrow, by our tests."], "values": {"spontaneous_polarisation_μC_per_cm2": 58.6, "switching_barrier_upper_bound_meV_per_atom": 135, "polar_well_depth_upper_bound_meV_per_atom": 135, "ideal_switching_field_upper_bound_MV_per_cm": 40.6, "its_components_along_the_axes_μC_per_cm2": {"c": 58.6}, "quanta_between_branches_μC_per_cm2": {"c": 116}, "shifts_along_the_polarisation_Å": {"Mg": 0.84, "Zn": 0.7, "Se": -0.14, "S": 0.0}, "reference_band_gap_eV": 0.82, "reference_energy_above_the_crystal_meV_per_atom": 135, "reference_structure": {"space_group": "P-6m2", "cell": {"a": 4.291, "c": 5.479}, "sites": [["Mg", "1a", 0, 0, 0], ["Zn", "1d", "1/3", "2/3", 0.5], ["Se", "1c", "1/3", "2/3", 0], ["S", "1b", 0, 0, 0.5]]}}, "structure": {"cell": {"a": 3.995, "c": 6.586}, "sites": [["Mg", "1a", 0, 0, 0], ["Zn", "1b", "1/3", "2/3", 0.4793], ["Se", "1b", "1/3", "2/3", 0.8512], ["S", "1a", 0, 0, 0.3727]], "relaxed_in": "r²SCAN", "starting_structure": "a calculated one from the Open Quantum Materials Database"}, "ground_state": {"method": "r²SCAN", "program": "dft", "energy_above_hull_meV_per_atom": 86, "magnetic_order": "none"}, "notes_on_the_results": {"notes": ["The path has a gap at every point that was calculated.", "A far one, in space group P4/mmm, lies 139 meV per atom above the crystal. It gives no polarisation, since it has no gap, or one under 0.15 eV, in r²SCAN (whose gaps are usually too narrow)."]}, "run_times": {"this_property": ["r²SCAN relaxation, 4 runs (4 atoms): from 10 s (490 k-points, 4 steps) to 15 s (108 k-points, 11 steps) on 4 vCPUs (AMD EPYC), summing to 51 s.", "r²SCAN single point, 2 runs (4 atoms): 12 s (567 k-points) and 12 s (490 k-points) on 4 vCPUs (AMD EPYC).", "r²SCAN single point with band energies, 5 runs (4 atoms, 294 k-points): from 5 s (bands at 20 k-points) to 17 s (bands at 133 k-points) on 4 vCPUs (AMD EPYC), summing to 48 s.", "r²SCAN single point with band energies (4 atoms, 294 k-points, bands at 845 k-points): 7 s on 16 vCPUs (AMD EPYC).", "r²SCAN single point with Berry-phase polarisation, 6 runs (4 atoms, 1,296 k-points): 22 to 39 s each on 4 vCPUs (AMD EPYC), summing to 3.2 min.", "Together these used 23 vCPU-minutes."]}}